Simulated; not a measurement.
{"material": "BaPtIn2", "space_group": "Cmcm (63)", "method": "Plane-wave PAW DFT in our DFT code, on a perfect, fully ordered crystal, which may really be disordered, or stable only at another pressure or temperature. The main method, r²SCAN, relaxed it at 0 K within its space group, and searched its primitive cell for a lower electronic or magnetic state. Its Fermi surface is in r²SCAN, PBEsol, LAK (the meta-GGA of Lebeda, Aschebrock and Kümmel), HSE06 and r²SCAN with spin–orbit coupling, all from that structure and any moments, with no further search. Spin–orbit coupling is left out unless it's named. The interpolated bands were cut into sheets at a row of energies, for a thermal mean at 295 K, and Chambers's formula was summed over the electrons' semiclassical orbits on them, without magnetic breakdown. Except in any section on phonons, the scattering isn't calculated. Every state is assumed to have either the same mean free path λ or the same relaxation time, whose size then cancels from the weak-field Hall coefficient. In r²SCAN with spin–orbit coupling the sheets are the program's coarser ones, since the run with the usual ones failed. The Hall tensors for assumed scattering in r²SCAN with spin–orbit coupling, at 295 K, and any bands' parts of them, come instead from further runs, in which our own code summed the weak-field limit of Chambers's formula over the sheets' triangles, with no orbits. Those sheets were cut at the usual accuracy, though in r²SCAN with spin–orbit coupling without the program's optional refinement.", "definitions": "The Hall tensor R is that of E = (R B) × J, and is negative for electrons. Its mean is a third of its trace. The Hall density is 1/|eR|, from that mean, and counts the carriers only for a single round pocket. ρλ is the resistivity times an equal path, and its mean is that of the mean conductivity. The Hall mobility is the size of the mean R over the mean resistivity, so in an anisotropic metal it mixes directions. It's left out where the anisotropy is extreme, or puts it above the mobility for every choice of axes. The ballistic conductance is per area of the named plane. x lies along a, y in the plane of a and b, and z at right angles to both.", "tests": "Our tests, as shares of a Hall tensor's largest component (or of 0.5e-10 m³/C, if that is more), for assumed scattering: in the main method, finer meshes and sheets moved about 4,000 metals' tensors at 0 K by a median 0.3%, about one in 100 by over 10%, and the worst by 56%. Our own sum over the triangles stands in for the orbits where the usual sheets failed, where ρλ differs over tenfold between directions, or where the tensors at 0 and 295 K lie very far apart. In PBEsol, VASP with BoltzTraP2 repeated 131 cells of up to 8 atoms within a median 2.5% for equal paths and 5% for equal times, though a tenth were over about 20% off, and the worst 73%. The finer settings moved the mean transverse magnetoresistance at 100 T nm by a median 0.3% of itself and up to 20%, where it's over 0.001%. HSE06's k-mesh is twice as coarse as the others', and neither it nor the phonons' meshes were tested.", "lab_check": "Our Hall coefficients missed their lab check, which was fixed beforehand for equal paths. In 15 nonmagnetic compounds at room temperature, two of them silicides and none an aluminide, the main method's differed from the measured ones by a median 59%, with one sign wrong, and 5 of 14 elements' signs were wrong too. For equal times the compounds' differed by 57%, with no sign wrong. With the phonons' own scattering they differed by 39%, with no sign wrong, in the 14 that gave a value. Most of the measurements are of films or were read off figures, and three doubtful ones were left out. Other studies of three of our worst misses, which we looked for only afterwards, differ from those used by up to tenfold and lie nearer to ours, so these figures may overstate our errors up to twofold.", "series": ["Crystals in Cmcm with 4 In, 2 Pt and 2 X in the primitive cell: Hall coefficients", "Crystals in Cmcm with 2 Ba, 4 In and 2 X in the primitive cell: Hall coefficients"], "doubts": ["Some of these results are doubtful; see the notes after them."], "with_the_phonons'_scattering": "Its phonons weren't calculated, so its stability is unchecked too.", "Hall_coefficient_at_295_K_for_assumed_scattering_1e-10_m3_C": {"r²SCAN": {"equal_mean_free_paths": {"field along a": -4.89, "field along b": 2.45, "field along c": 0.392, "mean": -0.683}, "equal_relaxation_times": {"field along a": -2.09, "field along b": 5.37, "field along c": 1.24, "mean": 1.51}}, "PBEsol": {"equal_mean_free_paths": {"field along a": -5.54, "field along b": 2.65, "field along c": -0.784, "mean": -1.22}, "equal_relaxation_times": {"field along a": -2.28, "field along b": 5.49, "field along c": 0.698, "mean": 1.3}}, "LAK": {"equal_mean_free_paths": {"field along a": -4.79, "field along b": 2.55, "field along c": 0.607, "mean": -0.544}, "equal_relaxation_times": {"field along a": -2.25, "field along b": 5.61, "field along c": 1.49, "mean": 1.62}}, "HSE06": {"equal_mean_free_paths": {"field along a": -5.29, "field along b": 2.17, "field along c": 0.821, "mean": -0.766}, "equal_relaxation_times": {"field along a": -2.38, "field along b": 4.94, "field along c": 1.45, "mean": 1.33}}, "r²SCAN with spin–orbit coupling": {"equal_mean_free_paths": {"field along a": -5.46, "field along b": 3.54, "field along c": 0.822, "mean": -0.368}, "equal_relaxation_times": {"field along a": -2.26, "field along b": 6.06, "field along c": 1.77, "mean": 1.85}}}, "its_mean_for_equal_paths": {"sign": "All 5 methods with a value have it negative, though they share that assumption.", "range_across_methods_1e-10_m3_C": 0.852, "as_percent_of_their_mean_size": 120.0, "equal_times_give_the_opposite_sign_in": ["r²SCAN", "PBEsol", "LAK", "HSE06", "r²SCAN with spin–orbit coupling"]}, "by_band_in_r²SCAN_for_equal_paths": {"about": "The bands near the Fermi level, upwards in energy, but for those with next to no part. Two that a screw axis sticks together on a face of the zone count as one.", "bands": [{"percent_of_the_conductivity": 48.4, "part_of_the_mean_Hall_coefficient_1e-10_m3_C": 3.36}, {"percent_of_the_conductivity": 51.6, "part_of_the_mean_Hall_coefficient_1e-10_m3_C": -4.04}]}, "magnetoresistance": {"about": "The rise of the resistivity in a field, in % and to no finer than 0.001, for equal paths. It depends only on the field times the path. A mean is over fields and currents along x, y and z. These values have no lab check.", "transverse_mean": {"r²SCAN": {"100 T nm": 1.5, "1000 T nm": 37.0}, "PBEsol": {"100 T nm": 1.7, "1000 T nm": 40.0}, "LAK": {"100 T nm": 1.3, "1000 T nm": 35.0}, "HSE06": {"100 T nm": 1.4, "1000 T nm": 36.0}, "r²SCAN with spin–orbit coupling": {"100 T nm": 1.7, "1000 T nm": 51.0}}, "longitudinal_mean": {"r²SCAN": {"100 T nm": 0.49, "1000 T nm": 12.0}, "PBEsol": {"100 T nm": 0.57, "1000 T nm": 13.0}, "LAK": {"100 T nm": 0.44, "1000 T nm": 11.0}, "HSE06": {"100 T nm": 0.47, "1000 T nm": 12.0}, "r²SCAN with spin–orbit coupling": {"100 T nm": 0.43, "1000 T nm": 10.0}}, "in_r²SCAN_at_100_T_nm": {"field along x": {"current along x": 0.51, "current along y": 1.2, "current along z": 2.5}, "field along y": {"current along x": 1.2, "current along y": 0.49, "current along z": 2.6}, "field along z": {"current along x": 0.48, "current along y": 0.82, "current along z": 0.48}}}, "Fermi_surface": {"r²SCAN": {"rho_lambda_1e-16_ohm_m2": {"along a": 22.8, "along b": 24.1, "along c": 19.0, "mean": 21.8}, "mean_speed_1e5_m_s": 6.34, "ballistic_conductance_1e15_S_m2": {"(001)": 0.368, "(100)": 0.349, "(010)": 0.308, "(110)": 0.34, "(101)": 0.345, "(011)": 0.37, "(111)": 0.34}}, "PBEsol": {"rho_lambda_1e-16_ohm_m2": {"along a": 22.0, "along b": 22.2, "along c": 19.1, "mean": 21.0}, "mean_speed_1e5_m_s": 5.99, "ballistic_conductance_1e15_S_m2": {"(001)": 0.374, "(100)": 0.36, "(010)": 0.329, "(110)": 0.353, "(101)": 0.355, "(011)": 0.379, "(111)": 0.351}}, "LAK": {"rho_lambda_1e-16_ohm_m2": {"along a": 23.4, "along b": 24.6, "along c": 19.0, "mean": 22.1}, "mean_speed_1e5_m_s": 6.43, "ballistic_conductance_1e15_S_m2": {"(001)": 0.366, "(100)": 0.342, "(010)": 0.301, "(110)": 0.333, "(101)": 0.34, "(011)": 0.367, "(111)": 0.334}}, "HSE06": {"rho_lambda_1e-16_ohm_m2": {"along a": 23.2, "along b": 24.5, "along c": 19.4, "mean": 22.1}, "mean_speed_1e5_m_s": 7.17, "ballistic_conductance_1e15_S_m2": {"(001)": 0.362, "(100)": 0.343, "(010)": 0.301, "(110)": 0.334, "(101)": 0.34, "(011)": 0.364, "(111)": 0.334}}, "r²SCAN with spin–orbit coupling": {"rho_lambda_1e-16_ohm_m2": {"along a": 22.4, "along b": 25.3, "along c": 21.7, "mean": 23.0}, "mean_speed_1e5_m_s": 5.92, "ballistic_conductance_1e15_S_m2": {"(001)": 0.328, "(100)": 0.344, "(010)": 0.295, "(110)": 0.334, "(101)": 0.337, "(011)": 0.341, "(111)": 0.33}}}, "at_0_K": {"Hall_coefficient_1e-10_m3_C": {"r²SCAN": {"equal_mean_free_paths": {"field along a": -4.8, "field along b": 2.68, "field along c": 0.36, "mean": -0.587}, "equal_relaxation_times": {"field along a": -2.03, "field along b": 5.44, "field along c": 1.19, "mean": 1.53}}}, "largest_change_of_a_component_with_finer_meshes_and_sheets_in_r²SCAN": {"equal_mean_free_paths": {"1e-10_m3_C": 0.006, "percent_of_the_largest_component": 0.1}, "equal_relaxation_times": {"1e-10_m3_C": 0.005, "percent_of_the_largest_component": 0.1}}}, "copper_calculated_likewise": {"Hall_coefficient_at_295_K_1e-10_m3_C": {"with_the_phonons'_scattering": {"r²SCAN": -0.399, "PBEsol": -0.389, "RPBE": -0.477}, "equal_mean_free_paths": {"r²SCAN": -0.357, "PBEsol": -0.358, "LAK": -0.35, "HSE06": -0.375}, "equal_relaxation_times": {"r²SCAN": -0.452, "PBEsol": -0.453, "LAK": -0.444, "HSE06": -0.472}}, "transverse_magnetoresistance_at_100_T_nm_percent": {"r²SCAN": 0.027, "PBEsol": 0.027, "LAK": 0.027, "HSE06": 0.028}}, "structure_in_r²SCAN": {"conventional_cell": {"lengths_A": [4.534, 11.8559, 8.0673], "angles_deg": [90.0, 90.0, 90.0]}, "primitive_vectors_A": [[2.267, -5.928, 0.0], [2.267, 5.928, 0.0], [0.0, 0.0, 8.0673]], "fractional_sites": [["Ba", 0.9503, 0.0497, 0.25], ["Ba", 0.0497, 0.9503, 0.75], ["Pt", 0.2251, 0.7749, 0.25], ["Pt", 0.7749, 0.2251, 0.75], ["In", 0.6666, 0.3334, 0.0571], ["In", 0.3334, 0.6666, 0.5571], ["In", 0.6666, 0.3334, 0.4429], ["In", 0.3334, 0.6666, 0.9429]]}, "notes_on_the_results": {"doubts": ["The mean Hall coefficient's sign depends on the scattering: r²SCAN's for equal paths is the opposite of that for equal times, and so may be wrong.", "In r²SCAN its bands' parts of the mean Hall coefficient for equal paths nearly cancel, so unequal scattering could change even its sign."]}, "run_times": ["r²SCAN relaxation of the crystal, with a search for lower electronic states, in our DFT code (8 atoms): 370 s on 32 vCPUs (Intel Xeon).", "r²SCAN Fermi sheets at 295 K, with their orbits in a magnetic field, in our DFT code (8 atoms): 750 s on 16 vCPUs (Intel Xeon).", "r²SCAN Fermi sheets at 0 K, with their orbits in a magnetic field, in our DFT code, 2 runs (8 atoms): 51 to 116 s each on 16 vCPUs (AMD EPYC, Intel Xeon).", "PBEsol Fermi sheets at 295 K, with their orbits in a magnetic field, in our DFT code (8 atoms): 113 s on 16 vCPUs (AMD EPYC).", "LAK Fermi sheets at 295 K, with their orbits in a magnetic field, in our DFT code (8 atoms): 314 s on 16 vCPUs (Intel Xeon).", "HSE06 Fermi sheets at 295 K, with their orbits in a magnetic field, in our DFT code (8 atoms): 452 s on 16 vCPUs (Intel Xeon).", "Fermi sheets and their orbits in our DFT code, with no result as it ran out of memory: 322 s on 16 vCPUs (Intel Xeon).", "r²SCAN with spin–orbit coupling Fermi sheets at 295 K, with their orbits in a magnetic field, in our DFT code (8 atoms): 231 s on 16 vCPUs (Intel Xeon).", "r²SCAN with spin–orbit coupling Fermi sheets at 295 K, for the sum over their triangles, in our DFT code (8 atoms): 583 s on 16 vCPUs (Intel Xeon)."]}